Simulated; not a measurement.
{"formula": "Ca2ScNbO6", "space_group": "C2/m", "property": "spin–orbit splittings at the band edges", "method": {"name": "r²SCAN with spin–orbit coupling", "program": "dft", "known_error": "In our tests on 11 semiconductors with no atom heavier than tellurium, r²SCAN's split-off energies were typically 5% under the measured ones (in Carrier and Wei, arXiv:cond-mat/0403409), while its gaps are usually too narrow, and its spin splittings have had only one test against measurement (Sakano et al., arXiv:1205.3005)."}, "notes": ["The bands, and so the gap, were made self-consistent with spin–orbit coupling, with no atom moved.", "The crystal has an inversion, which with time reversal keeps every level twofold, so no band's spins are split.", "Coordinates of k are in the reciprocal axes of the conventional cell.", "The remaining notes are on the crystal's structure and ground state.", "In a wide-gap oxide of Ti, V, Nb, Ta, Mo or W, the gap in r²SCAN is typically 0 to 15% below the measured edge of absorption, by our tests."], "caution": "The crystal's structure or ground state is in some doubt; see the notes after the results.", "structure": {"cell": {"a": 9.614, "b": 5.618, "c": 5.579, "beta": 125.16}, "sites": [["Ca", "4i", 0.2494, 0, 0.7284], ["Sc", "2a", 0, 0, 0], ["Nb", "2d", 0, 0.5, 0.5], ["O", "4i", 0.2585, 0, 0.1526], ["O", "8j", 0.0588, 0.2546, 0.316]], "relaxed_in": "r²SCAN", "starting_structure": "a calculated one from the Alexandria database"}, "values": {"r²SCAN_gap_without_the_coupling_eV": 3.63, "r²SCAN_gap_with_the_coupling_eV": 3.63, "valence_top_at": "zone-boundary point k = (1, 0, 0)", "conduction_bottom_at": "Γ", "valence_spin_splitting_meV": 0, "valence_spin_splitting_coefficient_α_eV_Å": 0, "conduction_spin_splitting_meV": 0, "conduction_spin_splitting_coefficient_α_eV_Å": 0}, "ground_state": {"method": "r²SCAN", "program": "dft", "energy_above_hull_meV_per_atom": 23, "magnetic_order": "none"}, "notes_on_the_results": {"notes": ["Without the coupling, neither edge is a threefold level that lies clear of the other bands, so no split-off energy is given.", "The remaining notes are on the crystal's structure and ground state.", "The crystal lies 23 meV per atom above another structure of this formula, one from the Materials Project in space group P2_1/c."]}, "run_times": {"this_property": ["r²SCAN+SOC single point with band energies (10 atoms, 4×4×4 k-mesh, with a search for the band edges over many further k-points): 10 s on 16 vCPUs (AMD EPYC)."]}}